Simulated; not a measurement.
{"formula": "Sr3Zr2O7", "space_group": "I4/mmm", "property": "band gap", "method": {"name": "HSE06, without phonons or spin–orbit coupling, but for the values that name the coupling", "program": "dft"}, "notes": ["Coordinates of k are in the reciprocal axes of the conventional cell."], "values": {"band_gap_eV": 4.75, "gap_type": "indirect", "valence_top_at": "zone-boundary point k = (0.5, 0.5, 0)", "conduction_bottom_at": "Γ", "least_direct_gap_eV": 5.04, "least_direct_gap_at": "Γ", "band_gap_with_spin_orbit_eV": 4.75}, "structure": {"cell": {"a": 4.138, "c": 20.96}, "sites": [["Sr", "2a", 0, 0, 0], ["Sr", "4e", 0, 0, 0.1863], ["Zr", "4e", 0, 0, 0.3999], ["O", "2b", 0, 0, 0.5], ["O", "4e", 0, 0, 0.3007], ["O", "8g", 0, 0.5, 0.0982]], "relaxed_in": "r²SCAN", "starting_structure": "a calculated one from the Materials Project"}, "ground_state": {"method": "r²SCAN", "program": "dft", "energy_above_hull_meV_per_atom": 37, "band_gap_eV": 3.79, "magnetic_order": "none"}, "notes_on_the_results": {"notes": ["Spin–orbit coupling doesn't change the gap in r²SCAN on this structure, and so is taken not to change HSE06's.", "The remaining notes are on the crystal's structure and ground state.", "Another structure of this formula, one built by analogy in space group Ccce, lies 21 meV per atom below the crystal."], "on_the_method": {"known_error": "In our tests on crystals other than halides to which it gave 4 to 6 eV, HSE06 missed 14 measured band gaps by 0.4 eV on average, nearly always too narrow, and 28 edges of absorption by as much, either way."}}, "run_times": {"this_property": ["HSE06 single point with band energies (12 atoms, 49 k-points, bands at 2 k-points): 18 s on 16 vCPUs (AMD EPYC).", "r²SCAN+SOC single point with band energies (12 atoms, 64 k-points, with a search for the band edges): 41 s on 16 vCPUs (AMD EPYC).", "Together these used 16 vCPU-minutes.", "Of these, the runs added for a study of the band edges with spin–orbit coupling used 11 vCPU-minutes."]}}